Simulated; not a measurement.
{"material": "amorphous SiO₂/largely crystalline HfO₂ with an oxide layer of 50% Ta and 50% Zr, at 10.9×10¹⁴ cations/cm²", "family": "thinner and thicker dipole layers between amorphous silica and largely crystalline hafnia", "design": {"dopant": "Ta", "codopant": "Zr", "share": 50, "cations": 12}, "added_cations_1e14_per_cm2": {"Ta": 5.44, "Zr": 5.44}, "method": "Learned potentials made this structure. NEP89 quenched the two films, and PET-MAD relaxed them, and then, with every mass set to 25 u, melted the middle of the stack at 5000 K, held it at 3200 K for 4.5 ps, cooled it to 1400 K in 9 ps and then to 100 K, and relaxed it. r²SCAN at 500 eV (PAW, Γ point, dipole correction) then relaxed it for up to 12 steps, towards 0.12 eV/Å. Atoms tagged 0 stayed where the potentials put them, and those tagged 2 moved as one body. The undoped stacks' and crystalline oxides' values were calculated beforehand in the DFT code, with the same PAW files. A threshold shift is the vacuum step of a blank, which is the same stack with a layer of HfO₂, less this stack's. The blank's layer has as many cations as this one. What HSE06 adds to the blank is taken from a blank with eight. No cell was tested for whether bonds still join the silica to the hafnia.", "check_against_measurements": "At this dose the method failed its check. With La, Al and Y, mean shifts from the blank were 0.37 V off, where predicting no shift gives 0.29, though the three came out in the measured order. From the stack with no layer, which wasn't the check's zero, they were 0.20 V off. The measured values were interpolated or scaled from other doses, and the other elements and quantities are unchecked at this one. Measured with Ta alone, in other stacks: about +0.1 V from a cap of unknown dose (Sato et al., VLSI Symposium 2008). No measured shift was compared for Zr.", "limits": "There is no silicon channel, gate metal or fixed charge, and the layer was put at the interface by hand. The potentials have no explicit long-range electrostatics. PET-MAD's energies favour large dipoles more than r²SCAN's do, so it probably exaggerates differences between layers. The slab's free faces can set its gap. The melt's height is fixed by an assumed volume for each oxide, which the added thickness mostly repeats.", "note": "This is one small glass. Its step scatters from glass to glass by 0.6 to 1.2 V, depending on the layer, so only the mean of many is a prediction. A state's shares are as the DFT code divides it among the atoms, and another division would give other shares.", "zero_of_the_shifts": "The blank only adds HfO₂ to HfO₂, which should shift nothing, yet its vacuum step lies 0.41 ± 0.05 V from that of the stack with no layer, for an unknown cause. So the zero of these shifts is unsure by about that much, and those from the blank were mostly more negative than the measured ones. This layer's mean shift is negative from the blank and positive from the stack with no layer, so the calculation doesn't show which way it moves a threshold.", "threshold_shift_of_all_cells_V": {"mean": -0.177, "standard_error": 0.065, "cells": 128, "mean_from_the_stack_with_no_layer": 0.232}, "r2SCAN": {"vacuum_step_hafnia_less_silica_eV": -0.162, "slab_gap_eV": 3.506, "highest_filled_state_shares": {"Si": 0.0, "O": 0.95, "Hf": 0.05, "Ta": 0.0, "Zr": 0.0}, "lowest_empty_state_shares": {"Si": 0.0, "O": 0.34, "Hf": 0.06, "Ta": 0.29, "Zr": 0.3}, "threshold_shift_V": -1.361, "largest_force_left_eV_per_angstrom": 0.126, "dopants": {"Ta": {"effective_coordination_number": 4.66, "oxygen_bond_angstrom": 1.914, "share_of_its_oxygens_on_Si": 0.15, "share_of_its_oxygens_on_Hf": 0.63}, "Zr": {"effective_coordination_number": 5.5, "oxygen_bond_angstrom": 2.097, "share_of_its_oxygens_on_Si": 0.21, "share_of_its_oxygens_on_Hf": 0.57}}, "Si_O_Si_bridges": 43, "oxygens_on_one_Si": 10, "O_O_bonds": 0}, "structure_from_the_learned_potentials": {"cell_angstrom": [10.5, 10.5, 31.0], "elements": "Si O O O O O O O O O Si Si O Si O O O O O Si O O Si Si Si O O Si O O O O O Si Si Si Si O O O Si O Si O O Si O Si O O O O O O O Si Si O O Si O Si Si O O Si O O O O O Si Hf Hf O Hf Hf O O O Hf O Hf O O O O O O O O O O O Hf Hf O O O O O O O O O O O Hf O O O Hf O Hf Hf O Hf O O Hf O Hf Hf O O Hf O O Hf O O Hf Hf O Hf O O O Hf O Hf O O Hf Ta O Zr O O O O Zr O Ta O Ta O O O Zr O O Ta O O O Zr Zr O Zr O Ta O O O O O O O O O O Ta", "tags": "010010000000111110100001100110100011110101010110101010110010011000011110111212122212222222211122112221121221121212111212122211122111212111121221111111111111111111111111111111111111111", "positions_angstrom": [[1.001, 0.464, 6.316], [0.936, 9.44, 9.945], [0.733, 9.462, 5.69], [10.414, 1.648, 5.975], [2.699, 7.77, 10.929], [9.079, 9.995, 8.654], [3.467, 5.588, 7.529], [7.79, 6.24, 5.328], [2.524, 7.428, 5.703], [0.857, 7.606, 7.641], [3.625, 1.691, 6.78], [9.263, 5.832, 5.911], [1.632, 4.662, 17.103], [4.342, 8.103, 10.677], [6.326, 1.819, 12.486], [6.702, 5.926, 13.509], [8.054, 7.894, 12.889], [1.061, 4.887, 7.878], [10.346, 8.167, 11.747], [0.24, 6.236, 8.271], [2.949, 3.075, 7.267], [9.174, 3.035, 8.008], [0.988, 7.881, 6.039], [8.256, 6.32, 13.376], [3.328, 3.861, 11.201], [4.939, 6.402, 5.38], [7.831, 2.153, 5.95], [0.713, 2.409, 11.203], [10.457, 6.236, 9.878], [4.55, 7.909, 7.46], [4.884, 1.431, 10.351], [6.599, 3.22, 8.008], [0.977, 0.293, 7.922], [2.572, 4.368, 8.141], [9.584, 5.121, 10.716], [0.053, 0.036, 9.182], [3.114, 5.314, 14.058], [7.821, 8.92, 10.488], [10.41, 6.859, 5.318], [5.059, 8.277, 12.086], [3.802, 6.824, 6.495], [0.042, 3.838, 10.93], [9.294, 2.764, 6.384], [8.322, 4.751, 9.762], [5.089, 1.95, 6.112], [8.829, 8.784, 11.78], [2.918, 4.396, 9.72], [7.906, 3.385, 8.985], [2.344, 2.527, 11.265], [3.947, 0.714, 8.013], [0.36, 1.888, 12.713], [9.305, 6.053, 7.535], [0.063, 1.359, 10.141], [6.349, 5.993, 7.49], [3.031, 4.772, 12.497], [5.922, 2.434, 11.04], [7.565, 9.588, 8.984], [6.233, 4.165, 5.553], [1.549, 5.498, 14.48], [6.339, 5.727, 5.884], [6.504, 0.295, 8.758], [4.912, 0.322, 9.208], [1.363, 8.664, 11.269], [2.498, 0.951, 5.868], [7.126, 8.416, 7.965], [6.422, 2.822, 6.421], [9.533, 4.225, 5.659], [9.092, 5.581, 12.189], [5.326, 7.151, 9.734], [4.961, 3.714, 11.235], [4.338, 9.489, 9.846], [5.906, 7.376, 8.195], [6.797, 10.496, 20.317], [8.532, 2.653, 21.509], [1.761, 9.276, 19.911], [8.699, 6.966, 25.253], [5.081, 7.954, 21.627], [1.695, 8.22, 23.668], [3.529, 4.175, 21.998], [1.699, 0.245, 23.863], [3.448, 9.632, 24.152], [5.198, 8.22, 23.67], [6.795, 5.327, 19.253], [10.451, 5.816, 25.676], [3.448, 3.009, 25.623], [8.698, 5.493, 23.867], [10.448, 8.256, 25.625], [5.196, 2.97, 23.667], [6.944, 3.008, 25.623], [6.948, 8.258, 25.628], [3.449, 0.569, 25.677], [1.786, 9.678, 12.496], [10.348, 4.144, 21.752], [0.139, 9.477, 21.945], [3.448, 4.381, 24.152], [10.448, 9.631, 24.155], [8.437, 6.056, 20.332], [5.31, 3.874, 20.007], [10.449, 3.008, 25.621], [6.947, 0.569, 25.682], [1.699, 2.971, 23.667], [10.144, 9.594, 18.579], [10.243, 3.984, 18.906], [3.449, 5.818, 25.679], [10.464, 1.718, 21.735], [8.697, 8.22, 23.67], [5.2, 0.245, 23.863], [9.992, 0.136, 16.862], [5.2, 1.178, 20.151], [5.197, 5.495, 23.864], [8.462, 5.577, 17.709], [6.948, 9.631, 24.157], [4.523, 5.328, 18.207], [1.7, 6.965, 25.25], [5.302, 2.697, 21.616], [3.239, 6.876, 21.253], [6.741, 0.321, 16.386], [8.697, 0.244, 23.868], [6.308, 7.516, 15.847], [5.199, 1.716, 25.25], [6.717, 9.218, 21.86], [8.698, 1.716, 25.252], [5.198, 6.966, 25.253], [6.946, 5.819, 25.677], [4.971, 9.04, 19.959], [3.482, 0.694, 16.6], [5.633, 6.309, 20.654], [10.449, 0.568, 25.677], [1.699, 1.718, 25.25], [1.655, 1.472, 19.853], [0.849, 6.895, 19.528], [1.556, 7.987, 21.562], [6.947, 4.382, 24.152], [6.545, 10.096, 18.243], [10.449, 4.382, 24.151], [5.263, 1.77, 16.332], [3.227, 2.563, 17.61], [6.947, 1.451, 21.852], [0.047, 0.169, 20.388], [1.701, 5.496, 23.86], [1.729, 2.801, 21.56], [3.444, 8.259, 25.622], [8.697, 2.97, 23.668], [3.825, 5.233, 20.205], [10.18, 5.614, 20.451], [7.972, 3.503, 19.631], [5.008, 8.567, 17.921], [0.157, 6.639, 21.933], [7.893, 1.405, 14.876], [3.083, 7.758, 17.887], [0.122, 7.315, 16.923], [3.431, 0.158, 20.336], [2.578, 1.043, 14.741], [1.443, 3.215, 18.219], [8.98, 6.348, 14.841], [1.186, 0.505, 13.694], [10.414, 10.452, 14.84], [2.079, 4.099, 19.916], [8.36, 1.532, 17.349], [0.191, 5.518, 15.889], [3.416, 9.338, 22.011], [3.878, 6.744, 14.12], [8.583, 3.442, 17.687], [4.86, 9.73, 16.219], [9.624, 3.832, 16.148], [7.363, 2.527, 10.284], [5.621, 7.587, 13.887], [4.704, 3.828, 16.856], [6.407, 9.817, 14.175], [8.005, 7.369, 16.797], [3.668, 10.365, 18.346], [7.421, 0.586, 13.364], [0.531, 1.832, 17.352], [8.376, 9.407, 16.398], [6.668, 7.309, 18.371], [1.528, 9.828, 16.865], [8.865, 10.316, 12.368], [3.37, 1.649, 21.786], [3.941, 4.348, 15.096], [6.984, 3.971, 22.078], [6.703, 3.892, 17.388], [8.659, 0.806, 20.157], [1.318, 8.328, 18.084]]}, "structure_after_r2SCAN": {"cell_angstrom": [10.5, 10.5, 31.0], "elements": "Si O O O O O O O O O Si Si O Si O O O O O Si O O Si Si Si O O Si O O O O O Si Si Si Si O O O Si O Si O O Si O Si O O O O O O O Si Si O O Si O Si Si O O Si O O O O O Si Hf Hf O Hf Hf O O O Hf O Hf O O O O O O O O O O O Hf Hf O O O O O O O O O O O Hf O O O Hf O Hf Hf O Hf O O Hf O Hf Hf O O Hf O O Hf O O Hf Hf O Hf O O O Hf O Hf O O Hf Ta O Zr O O O O Zr O Ta O Ta O O O Zr O O Ta O O O Zr Zr O Zr O Ta O O O O O O O O O O Ta", "tags": "010010000000111110100001100110100011110101010110101010110010011000011110111212122212222222211122112221121221121212111212122211122111212111121221111111111111111111111111111111111111111", "positions_angstrom": [[1.001, 0.464, 6.316], [0.918, 9.424, 9.897], [0.733, 9.462, 5.69], [10.414, 1.648, 5.975], [2.672, 7.691, 10.76], [9.079, 9.995, 8.654], [3.467, 5.588, 7.529], [7.79, 6.24, 5.328], [2.524, 7.428, 5.703], [0.857, 7.606, 7.641], [3.625, 1.691, 6.78], [9.263, 5.832, 5.911], [1.38, 4.078, 16.904], [4.317, 8.05, 10.664], [6.32, 1.708, 12.456], [6.474, 6.076, 13.373], [8.181, 7.872, 12.902], [1.061, 4.887, 7.878], [10.379, 8.068, 11.655], [0.24, 6.236, 8.271], [2.949, 3.075, 7.267], [9.174, 3.035, 8.008], [0.988, 7.881, 6.039], [8.06, 6.288, 13.306], [3.306, 3.796, 11.18], [4.939, 6.402, 5.38], [7.831, 2.153, 5.95], [0.67, 2.398, 11.205], [10.442, 6.207, 9.87], [4.55, 7.909, 7.46], [4.874, 1.435, 10.324], [6.599, 3.22, 8.008], [0.977, 0.293, 7.922], [2.572, 4.368, 8.141], [9.535, 5.11, 10.702], [0.044, 0.041, 9.176], [2.935, 5.044, 14.066], [7.812, 8.877, 10.475], [10.41, 6.859, 5.318], [4.858, 8.175, 12.151], [3.802, 6.824, 6.495], [-0.012, 3.825, 10.935], [9.294, 2.764, 6.384], [8.296, 4.771, 9.708], [5.089, 1.95, 6.112], [8.881, 8.71, 11.734], [2.939, 4.369, 9.704], [7.906, 3.385, 8.985], [2.303, 2.475, 11.199], [3.947, 0.714, 8.013], [0.321, 1.862, 12.703], [9.305, 6.053, 7.535], [0.024, 1.359, 10.125], [6.349, 5.993, 7.49], [2.952, 4.697, 12.452], [5.918, 2.406, 11.052], [7.565, 9.588, 8.984], [6.233, 4.165, 5.553], [1.347, 5.073, 14.409], [6.339, 5.727, 5.884], [6.504, 0.295, 8.758], [4.91, 0.307, 9.209], [1.369, 8.587, 11.171], [2.498, 0.951, 5.868], [7.126, 8.416, 7.965], [6.422, 2.822, 6.421], [9.533, 4.225, 5.659], [8.918, 5.532, 12.128], [5.347, 7.139, 9.733], [4.942, 3.67, 11.27], [4.383, 9.469, 9.875], [5.906, 7.376, 8.195], [6.69, 9.777, 20.098], [8.422, 1.933, 21.289], [1.674, 8.615, 19.678], [8.578, 6.221, 25.024], [4.956, 7.261, 21.404], [1.575, 7.475, 23.44], [3.403, 3.439, 21.767], [1.578, -0.5, 23.635], [3.327, 8.887, 23.924], [5.077, 7.475, 23.442], [6.706, 4.62, 19.202], [10.33, 5.071, 25.448], [3.327, 2.264, 25.395], [8.578, 4.748, 23.638], [10.327, 7.511, 25.397], [5.076, 2.224, 23.438], [6.823, 2.263, 25.394], [6.827, 7.513, 25.399], [3.329, -0.176, 25.448], [1.809, 9.6, 12.377], [10.23, 3.43, 21.518], [0.018, 8.755, 21.7], [3.328, 3.636, 23.924], [10.327, 8.886, 23.926], [8.357, 5.4, 20.155], [5.182, 3.163, 19.767], [10.328, 2.263, 25.393], [6.826, -0.176, 25.453], [1.578, 2.226, 23.439], [10.029, 8.94, 18.364], [10.096, 3.347, 18.705], [3.328, 5.073, 25.451], [10.359, 1.002, 21.533], [8.576, 7.475, 23.442], [5.079, -0.5, 23.634], [9.912, -0.455, 16.678], [5.108, 0.463, 19.916], [5.076, 4.75, 23.635], [8.618, 5.027, 17.409], [6.827, 8.886, 23.928], [4.261, 4.656, 18.019], [1.579, 6.22, 25.022], [5.188, 1.972, 21.383], [3.117, 6.192, 21.004], [6.678, -0.226, 16.198], [8.576, -0.501, 23.639], [6.169, 7.122, 15.889], [5.078, 0.971, 25.022], [6.593, 8.511, 21.636], [8.577, 0.971, 25.024], [5.077, 6.221, 25.024], [6.826, 5.074, 25.448], [4.88, 8.313, 19.712], [3.362, 0.056, 16.401], [5.499, 5.561, 20.526], [10.328, -0.176, 25.449], [1.578, 0.973, 25.022], [1.554, 0.788, 19.629], [0.715, 6.267, 19.298], [1.439, 7.293, 21.335], [6.826, 3.637, 23.923], [6.436, 9.358, 17.966], [10.328, 3.636, 23.923], [5.167, 1.161, 16.2], [3.069, 1.967, 17.352], [6.832, 0.733, 21.618], [-0.056, -0.513, 20.179], [1.58, 4.751, 23.632], [1.615, 2.085, 21.34], [3.323, 7.514, 25.394], [8.576, 2.225, 23.44], [3.691, 4.535, 20.022], [10.098, 4.923, 20.227], [7.876, 2.827, 19.427], [4.924, 7.866, 17.635], [0.11, 5.895, 21.729], [7.855, 1.108, 14.775], [2.97, 7.136, 17.596], [-0.006, 6.815, 16.703], [3.338, -0.547, 20.105], [2.453, 0.791, 14.661], [1.329, 2.625, 18.008], [8.722, 6.009, 14.772], [1.076, 0.353, 13.575], [10.348, 10.118, 14.662], [1.9, 3.462, 19.725], [8.182, 0.926, 17.199], [-0.096, 4.957, 15.75], [3.303, 8.631, 21.776], [3.604, 6.512, 14.25], [8.495, 2.841, 17.458], [4.627, 9.059, 15.824], [9.426, 3.194, 15.839], [7.358, 2.538, 10.29], [5.246, 7.552, 14.042], [4.599, 3.249, 16.664], [6.35, 9.61, 14.074], [7.957, 6.852, 16.752], [3.651, 9.702, 18.101], [7.384, 0.381, 13.245], [0.274, 1.302, 17.215], [8.325, 8.889, 16.132], [6.58, 6.535, 18.251], [1.44, 9.298, 16.695], [8.938, 10.263, 12.271], [3.26, 0.923, 21.55], [3.808, 3.991, 14.979], [6.865, 3.263, 21.821], [6.632, 3.42, 17.233], [8.549, 0.098, 19.94], [1.225, 7.707, 17.875]]}, "run_times": ["melt and quench of 2 cells with the learned potential PET-MAD, 64 runs (183 atoms): 2,191 to 5,471 s each on 4 vCPUs (AMD EPYC, Intel Xeon).", "r²SCAN relaxation, 128 runs (183 atoms): 156 to 1,100 s each on 16 vCPUs (AMD EPYC, Intel Xeon).", "HSE06 single point, 4 runs (183 atoms): 549 to 808 s each on 16 vCPUs (AMD EPYC)."]}